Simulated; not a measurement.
{"formula": "NbVMo6", "space_group": "Amm2", "property": "plasma frequency and Fermi velocity", "method": {"name": "r²SCAN", "program": "The DFT code and BoltzTraP2 26.3.1", "known_error": "In our tests on 28 metals, its plasma frequencies missed the measured ones by 13% in the median and were mostly too high, most of all in the magnets Fe and FeSn, at 1.7 and 2.6 times the measured."}, "notes": ["BoltzTraP2 interpolated the bands from 13230 irreducible k-points. The sums over the Fermi surface are at 300 K, without spin–orbit coupling. The plasma frequency is Drude's, unscreened. All electrons are taken to have one mean free path λ, which isn't calculated. Correlations that make electrons heavier are left out."], "values": {"plasma_frequency_eV": 6.94, "rms_fermi_velocity_1e5_m_per_s": 7.8, "resistivity_times_mean_free_path_1e-16_ohm_m2": 8.43, "lowest_plasma_frequency_eV": 6.73, "highest_plasma_frequency_eV": 7.19, "resistivity_times_mean_free_path_along_best_axis_1e-16_ohm_m2": 8.09, "resistivity_times_mean_free_path_along_worst_axis_1e-16_ohm_m2": 8.68}, "structure": {"cell": {"a": 4.449, "b": 6.301, "c": 8.893}, "sites": [["Nb", "2a", 0, 0, 0], ["V", "2b", 0.5, 0, 0.2478], ["Mo", "2a", 0, 0, 0.4956], ["Mo", "2b", 0.5, 0, 0.7478], ["Mo", "4d", 0, 0.2482, 0.2482], ["Mo", "4e", 0.5, 0.2474, 0.4977]], "relaxed_in": "r²SCAN", "starting_structure": "a calculated one from the Alexandria database"}, "ground_state": {"method": "r²SCAN", "program": "dft", "energy_above_hull_meV_per_atom": 15, "magnetic_order": "none"}, "notes_on_the_results": {"notes": ["The plasma frequency is 7.19 eV along b, 6.90 along a and 6.73 along c, with a root mean square of 6.94. On their own k-mesh, these sums have 0.47 states per eV and atom at the Fermi level.", "The resistivity times λ is 8.09 × 10⁻¹⁶ Ω m² along b, 8.55 along a and 8.68 along c, with a harmonic mean of 8.43."]}, "run_times": {"this_property": ["r²SCAN single point with band energies (8 atoms, 441 k-points, bands at 115 k-points): 32 s on 4 vCPUs (AMD EPYC).", "r²SCAN single point with band energies, 23 runs (8 atoms, 441 k-points): from 14 s (bands at 283 k-points) to 35 s (bands at 1,323 k-points) on 16 vCPUs (AMD EPYC), summing to 9.7 min.", "BoltzTraP2, band interpolation and Boltzmann transport, 4 runs (8 atoms, 10 bands): from 11 s (115 irreducible k-points) to 22 s (1,793 irreducible k-points) on 4 vCPUs (AMD EPYC), summing to 62 s.", "BoltzTraP2, band interpolation and Boltzmann transport, 2 runs (8 atoms, 10 bands): 1.7 min (4,950 irreducible k-points) and 16 min (13,230 irreducible k-points) on 32 vCPUs.", "Together these used 12 vCPU-hours."]}}